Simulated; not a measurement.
{"formula": "Tl2ZrF6", "space_group": "P4_2/mnm", "property": "electric field gradients and quadrupole couplings", "method": {"name": "r²SCAN", "program": "dft", "known_error": "In our tests on 74 crystals, 83 quadrupole couplings of various elements lay typically 10% from the measured ones, and within 25% four times in five, though small ones can be far off."}, "notes": ["The gradients are for atoms at rest. Vzz is the tensor's principal value of largest size. A coupling is the size of eQVzz/h, for the isotope's tabulated quadrupole moment Q (Stone, IAEA, INDC(NDS)-0833, 2021). A site's number counts its element's sites in the structure's order.", "Spin–orbit coupling is left out, which can move the gradients at and beside Tl. In our tests it moved some heavy elements' by next to nothing, and Bi's in Bi₂Se₃ by over half.", "We haven't compared a gradient at Tl with measurement, so the known error doesn't cover it.", "The remaining notes are on the crystal's structure and ground state.", "The gap of a halide in r²SCAN is typically 25 to 35% too narrow, by our tests.", "With spin–orbit coupling a gap in r²SCAN is usually too narrow, so it needn't be nearer the real one than the gap without."], "caution": "Some of these results are doubtful; see the notes after them.", "values": {"sites": {"Tl": {"Vzz_1e21_V_per_m2": 5.63, "asymmetry": 0.93}, "Zr": {"Vzz_1e21_V_per_m2": -2.97, "asymmetry": 0.54, "Vzz_axis": "along c", "isotope": "91Zr", "quadrupole_coupling_size_MHz": 12.6, "highest_NQR_line_MHz": 3.6}, "F1": {"Vzz_1e21_V_per_m2": 3.09, "asymmetry": 0.59}, "F2": {"Vzz_1e21_V_per_m2": 2.41, "asymmetry": 0.62}}}, "structure": {"cell": {"a": 5.678, "c": 11.965}, "sites": [["Tl", "4e", 0, 0, 0.3371], ["Zr", "2a", 0, 0, 0], ["F", "4f", 0.2523, 0.2523, 0], ["F", "8j", 0.3275, 0.3275, 0.3774]], "relaxed_in": "r²SCAN", "starting_structure": "a calculated one from the Open Quantum Materials Database"}, "ground_state": {"method": "r²SCAN", "program": "dft", "energy_above_hull_meV_per_atom": 44, "magnetic_order": "none"}, "notes_on_the_results": {"notes": ["Where the asymmetry is near 1, Vzz's sign and axis say little.", "The remaining notes are on the crystal's structure and ground state.", "The crystal lies 44 meV per atom above another structure of this formula, one built by analogy with a form of K₂ZrF₆, in space group C2/c."]}, "run_times": {"this_property": ["r²SCAN single point with electric field gradients (18 atoms, 100 k-points): 17 s on 4 vCPUs (Intel Xeon)."]}}